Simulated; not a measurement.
{"formula": "Sr3Si2As4", "space_group": "C2/c", "property": "point defect", "of": {"defect": "Te on As's site", "site": ["As", "8f", 0.245, 0.4334, 0.2523]}, "method": {"name": "r²SCAN+rVV10 supercell at one k-point, searched from several starting structures in PBEsol, corrected for its size, and set against HSE06's band edges", "program": "VASP 6.6.1, with our DFT code for the band edges and the permittivity, and pydefect 0.10.1 for the correction", "known_error": "Twenty donors' levels were 0.15 eV from measured ones on average, but the seven deeper than 0.1 eV were 0.4 off and the worst 1.4; formation energies were 0.5 eV off for Schottky and Frenkel pairs, nearly all in halides, and a like calculation of neutral oxygen vacancies was 0.8 eV off."}, "notes": ["Only the nearest neighbours are listed, so longer bonds may be left out.", "The remaining notes are on the crystal's structure and ground state.", "The gap in r²SCAN+rVV10 is typically 20 to 30% too narrow, by our tests."], "caution": "Some of these results are doubtful; see the notes after them.", "values": {"host_band_gap_eV": 1.49, "stable_charges": [1, 0], "transition_levels": [{"charges": "+1/0", "above_valence_band_eV": 1.47, "below_conduction_band_eV": 0.03, "kind": "shallow donor"}], "formation_energy_with_fermi_level_at_valence_band_top_eV": {"+1": 0.06, "0": 1.52}, "formation_energy_with_fermi_level_in_mid_gap_eV": 0.8, "growth_for_these_energies": {"favours_the_defect": "most", "chemical_potentials_from_elements_at_0_K_eV": {"Te": -1.35, "As": -0.23}, "in_equilibrium_with": ["elemental Si", "solid SiAs (structure by analogy)", "solid SrTe from the Materials Project"]}}, "structure": {"cell": {"a": 9.197, "b": 16.824, "c": 7.373, "beta": 122.49}, "sites": [["Sr", "4e", 0, 0.0582, 0.25], ["Sr", "4e", 0, 0.5655, 0.25], ["Sr", "4e", 0, 0.8136, 0.25], ["Si", "8f", 0.1514, 0.3209, 0.3441], ["As", "8f", 0.245, 0.4334, 0.2523], ["As", "8f", 0.2467, 0.1968, 0.2816]], "relaxed_in": "r²SCAN+rVV10", "starting_structure": "a measured one from the Crystallography Open Database"}, "ground_state": {"method": "r²SCAN+rVV10", "program": "our DFT code", "energy_above_hull_meV_per_atom": 0, "magnetic_order": "none"}, "notes_on_the_results": {"notes": ["Charges from +1 to −1 were calculated, in a supercell of 54 atoms whose images lie 10.5 Å apart. There, at one mean-value k-point, away from Γ, VASP relaxed ten defect structures with PBEsol, and then, with r²SCAN+rVV10, the best at each charge that the defect held. A relaxation stops, often at its first step in the second functional, once it is predicted to gain under 4 meV more in the first or 8 meV in the second, and that gain is counted. One that runs out of steps may have up to 50 meV left. The size correction (after Kumagai and Oba) uses a static permittivity of 13.2 to 15.1 by axis. Of two sites it is on the one that is lowest at a charge of +1, by 0.28 eV in PBEsol. Its other charges were started only there, and on another site its levels may differ.", "Aligned by the mean electrostatic potential, HSE06's valence-band top lies 0.21 eV below r²SCAN+rVV10's, and its conduction-band bottom 0.12 eV above r²SCAN+rVV10's, whose gap is 1.16 eV with the supercell's settings. Unless it is said below, a deep level stays put while those edges move, so its depth changes by that edge's shift.", "The level (+1/0) is shallow: no deeper state of its electron was found by a search that began in PBEsol, and a hydrogen-like model with a calculated band mass of 0.41 free-electron masses binds it by roughly 0.027 eV.", "At a charge of +1, it has 1 Si at 2.59 Å, where As had 1 Si at 2.33 Å.", "At a charge of −1 the extra electrons spread widely from each of the search's usual starting structures that settled in PBEsol, whose conduction band lies too low. So three distorted starting structures were relaxed again at a k-point where that band lies 0.11 eV higher. None gave a settled structure with those electrons localised in the gap. A DX centre isn't ruled out."]}, "run_times": {"this_property": ["Our DFT code, r²SCAN single point (18 atoms, 3×3×3 k-mesh): 10 s on 4 vCPUs (AMD EPYC).", "Our DFT code, r²SCAN single point (18 atoms, 90 k-points): 10 s on 16 vCPUs (AMD EPYC).", "Our DFT code, r²SCAN single point with band energies (18 atoms, 3×3×3 k-mesh, bands at 66 k-points): 15 s on 16 vCPUs (AMD EPYC).", "Our DFT code, r²SCAN single point with band energies, 2 runs (18 atoms): 11 s (3×3×3 k-mesh, bands at 5 k-points) and 20 s (40 k-points, bands at 4 k-points) on 4 vCPUs (AMD EPYC).", "Our DFT code, HSE06 single point with band energies (18 atoms, 36 k-points, bands at 5 k-points): 3.0 min on 32 vCPUs (AMD EPYC).", "Our DFT code, r²SCAN DFPT Γ-point phonons, permittivity and Born charges with their ground state (18 atoms, 48 k-points, further k-points of its own for the field's response): 3.0 min on 16 vCPUs (AMD EPYC).", "pydefect, finite-size charge corrections, 9 runs: 2 to 5 s each on 4 vCPUs (AMD EPYC), summing to 35 s.", "Its runs, timed or not, include those on the perfect crystal, and any on an element, but not those behind its hull of competing phases."]}}